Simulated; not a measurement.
{"formula": "Mn4O7F", "space_group": "Cc", "property": "relaxed structure and formation energy", "method": {"name": "r²SCAN+U (U = 1.7 eV on Mn)", "program": "dft", "known_error": "On oxides and halides with a U in our tests, it missed measured formation enthalpies by 0.03 eV per atom and volumes by 1% on average. Its competing phases and elements may have used any of our builds. Put on one zero, their energies agreed within 0.13 meV per atom in nine of ten, but about one magnetic run in fifty ended in another state."}, "notes": ["A learned potential took the relaxation's first steps, and DFT finished it. No distortion of lower symmetry was looked for, except any that an order of spins or orbitals brings, so the crystal may be unstable against one.", "The hull is built from a list of measured and predicted phases of these elements, in the same method. Most of those were relaxed by a learned potential and then loosely by DFT, which in a few left the potential's cell as it was.", "The energies of the metals with a U, and of O₂, F₂ and Cl₂, each have a shift that is fitted to measured formation enthalpies.", "In our tests on fluorides of Cr and Co, the method favoured the metal's higher valence by about 0.2 eV per metal atom, which bears on the energy above the hull.", "A label such as Mn1 counts that element's sites, in the structure's order.", "The formation energy is relative to Mn's fitted energy, O₂'s fitted energy and F₂'s fitted energy.", "In our tests on oxides, the gap in r²SCAN with a U missed measured ones by 0.5 eV on average, and was about as often too wide as too narrow.", "r²SCAN+U can choose the wrong magnetic order, or give one to a crystal that really has none."], "caution": "Some of these results are doubtful; see the notes after them.", "values": {"formation_energy_eV_per_atom": -1.924, "energy_above_hull_meV_per_atom": 51, "band_gap_eV": 0.63, "gap_is_direct": false, "least_direct_gap_eV": 0.85, "density_g_per_cm3": 5.09, "volume_Å3_per_atom": 9.53, "magnetic_order": "ferrimagnetic", "kind_of_order_is_decided_in_this_method": false, "net_moment_μB_per_formula_unit": 7.0, "dimensions_of_bonding": 3, "is_polar": true, "nearest_neighbours_Å": {"Mn–O": 1.79, "Mn–F": 1.97}, "neighbours": {"Mn1 and Mn4": "5 O at 1.79 to 1.92 Å and 1 F at 1.97 Å [MnO₅F octahedron, angles 81 to 98°]", "Mn2": "6 O at 1.87 to 1.94 Å [MnO₆ octahedron, angles 82 to 95°]", "Mn3": "5 O at 1.91 to 2.02 Å and 1 F at 2.14 Å [MnO₅F octahedron, angles 78 to 105°]", "O1, O2, O3, O4, O5, O6 and O7": "3 Mn at 1.79 to 2.02 Å", "F": "3 Mn (2 at 1.97 and 1 at 2.14 Å)"}, "shortest_distances_of_other_pairs_Å": {"Mn–Mn": 2.82}, "lowest_mixture_of_other_formulas": [{"formula": "MnO2", "space_group": "P4_2/mnm", "share_of_atoms": 0.875, "formation_energy_eV_per_atom": -1.836, "structure_is_from": "the Materials Project"}, {"formula": "MnF2", "space_group": "P4_2/mnm", "share_of_atoms": 0.125, "formation_energy_eV_per_atom": -2.953, "structure_is_from": "the Materials Project"}], "energy_above_that_mixture_meV_per_atom": 51}, "structure": {"cell": {"a": 8.764, "b": 10.749, "c": 4.855, "beta": 91.23}, "sites": [["Mn", "4a", 0, 0.0667, 0], ["Mn", "4a", -0.0066, 0.4291, 0.5417], ["Mn", "4a", 0.2495, 0.3363, 0.0271], ["Mn", "4a", 0.2548, 0.1816, 0.5463], ["O", "4a", 0.1077, 0.4464, 0.2201], ["O", "4a", 0.1186, 0.0601, 0.6804], ["O", "4a", 0.1303, 0.3075, 0.7004], ["O", "4a", 0.3618, 0.1935, 0.8645], ["O", "4a", 0.3641, 0.308, 0.361], ["O", "4a", 0.3787, 0.0598, 0.3714], ["O", "4a", 0.3884, 0.4507, 0.8179], ["F", "4a", 0.1262, 0.1867, 0.2083]], "relaxed_in": "r²SCAN+U (U = 1.7 eV on Mn)", "before_relaxation": {"source": "a calculated one from the Materials Project", "space_group": "Cc", "cell": {"a": 8.914, "b": 10.964, "c": 4.957, "beta": 90.39}, "sites": [["Mn", "4a", 0, 0.0684, 0], ["Mn", "4a", 0.0014, 0.4275, 0.5267], ["Mn", "4a", 0.2538, 0.3329, 0.0176], ["Mn", "4a", 0.2588, 0.1775, 0.5363], ["O", "4a", 0.116, 0.4464, 0.2013], ["O", "4a", 0.1196, 0.0554, 0.6808], ["O", "4a", 0.1346, 0.3044, 0.6963], ["O", "4a", 0.3682, 0.1943, 0.8571], ["O", "4a", 0.3681, 0.3056, 0.3482], ["O", "4a", 0.3843, 0.0548, 0.3563], ["O", "4a", 0.3885, 0.4484, 0.8259], ["F", "4a", 0.1308, 0.1884, 0.1989]]}}, "notes_on_the_results": {"notes": ["Through their 5 O and 1 F, Mn1, Mn3 and Mn4 each share edges with 2 Mn, and corners with 8 Mn (Mn–O/F–Mn 120 to 136°). Through its 6 O, Mn2 shares edges with 2 Mn, and corners with 8 Mn (Mn–O–Mn 123 to 134°).", "Another structure of this formula, one from the Materials Project in space group P1, lies 3 meV per atom above the crystal, which counts as a tie, and has nearly the same volume.", "The magnetic order is undecided, since the lowest states are too close to rank with confidence.", "Occupations of the d shells' natural orbitals, out of 1 for each spin, with U = 1.7 eV on Mn: Mn1, majority 0.99 × 3, 0.51, 0.50 and minority 0.31, 0.28, 0.14, 0.13, 0.11; Mn2, majority 0.99 × 3, 0.50, 0.49 and minority 0.31, 0.30, 0.14, 0.12, 0.11; Mn3, majority 0.99 × 3, 0.94, 0.47 and minority 0.24, 0.14, 0.08, 0.07 × 2; Mn4, majority 0.99 × 3, 0.45, 0.43 and minority 0.34, 0.31, 0.17, 0.16, 0.13.", "The electrons with a U may settle in several states, and this is the lowest that a search found in this cell.", "The band gap is indirect, from the zone-boundary point k = (0, 1, 0) to Γ. Both edges of the gap belong to the majority spin. The least direct gap within one spin lies at Γ. Here k is in the reciprocal axes of the conventional cell."]}, "run_times": {"relaxation_and_ground_state": ["The learned potential PET-OMat, first guess at the structure, which DFT may not use (24 atoms): 8 s on 4 vCPUs (Intel Xeon).", "r²SCAN+U single point, 85 runs (spin-polarised): from 8 s (24 atoms, 48 k-points) to 2.7 min (24 atoms, 432 k-points) on 16 vCPUs, summing to 41 min.", "r²SCAN+U single point, 2 runs (24 atoms, 24 k-points, spin-polarised, light settings): 10 to 11 s each on 4 vCPUs (AMD EPYC).", "r²SCAN+U search for the lowest filling of the orbitals, 2 runs (24 atoms, 12 k-points, spin-polarised, light settings): 15 to 35 s each on 4 vCPUs (AMD EPYC).", "r²SCAN+U relaxation, 10 runs (spin-polarised): from 25 s (24 atoms, 96 k-points, 6 steps) to 75 s (24 atoms, 192 k-points, 8 steps) on 16 vCPUs (AMD EPYC), summing to 7.0 min.", "r²SCAN+U single point with band energies, 2 runs (24 atoms, 432 k-points, spin-polarised): 77 s (bands at 172 k-points) and 2.3 min (bands at 10 k-points) on 16 vCPUs.", "Together these used 14 vCPU-hours."]}}